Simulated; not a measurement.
{"formula": "Mn2ZnAs2", "space_group": "P-3m1", "property": "formation and cohesive energy", "units": {"formation energy": "eV per atom", "cohesive energy": "eV per atom"}, "notes": ["These energies are for 0 K, without zero-point motion, and without spin–orbit coupling unless their method names it.", "The starting structure is a calculated one from the Materials Project, with 5 atoms in the primitive cell.", "This follows a structure of 1991, with all the Zn in octahedra. The real crystal may have Zn and Mn mixed.", "Each ground state has the lowest of a few collinear magnetic orders, which needn't be the real crystal's.", "A method without structure_from relaxed the crystal itself. Its time sums all of its runs on this crystal, with any search of magnetic orders. A method with structure_from starts from that ground state, whose runs its time leaves out, and so does one with relaxed_again_from, which then relaxes the crystal by its own method. Runs on elements and free atoms, which many crystals share, are mostly left out too. Machines differ, so like runs' times can differ severalfold. K-points are counted before symmetry."], "calculated": {"the local density approximation": [{"method": "LDA", "program": "our DFT code", "notes": ["Its PAW files were made for PBE, and in tests two programs' LDA formation energies typically differed by 0.01 eV per atom, and by 0.02 in oxides."], "caution": "Some of these results are doubtful; see the notes after them.", "values": {"formation energy": 0.16}, "magnetic_order": "antiferromagnetic", "vCPU_hours": 1.3, "longest_run": "Our DFT code, LDA relaxation (5 atoms, 576 k-points, spin-polarised, 12 steps): 69 s on 4 vCPUs (Intel Xeon)", "notes_on_the_results": {"notes": ["Its relaxation moved far from the starting structure, so its bonding may differ from the real crystal's."]}}], "GGAs": [{"method": "AM05", "program": "VASP 6.6.1", "values": {"formation energy": 0.098}, "magnetic_order": "antiferromagnetic", "notes_on_the_results": {"notes": ["Its formation energy is from fcc Mn (space group Fm-3m, not its usual form), hcp Zn (space group P6_3/mmc) and grey As (space group R-3m)."]}}, {"method": "BLYP", "program": "our DFT code", "values": {"formation energy": -0.026}, "magnetic_order": "antiferromagnetic", "vCPU_hours": 2.5, "longest_run": "Our DFT code, BLYP single point with band energies (5 atoms, 768 k-points, bands at 21 k-points, spin-polarised): 60 s on 4 vCPUs (Intel Xeon)"}, {"method": "PBE", "program": "VASP 6.6.1", "values": {"formation energy": 0.034}, "magnetic_order": "antiferromagnetic"}, {"method": "PBE", "program": "our DFT code", "values": {"formation energy": 0.034}, "magnetic_order": "antiferromagnetic", "vCPU_hours": 0.71, "longest_run": "Our DFT code, PBE relaxation (5 atoms, 450 k-points, spin-polarised, 7 steps): 32 s on 4 vCPUs (Intel Xeon)"}, {"method": "PBEsol", "program": "our DFT code", "values": {"formation energy": 0.114}, "magnetic_order": "antiferromagnetic", "vCPU_hours": 0.59, "longest_run": "Our DFT code, PBEsol relaxation (5 atoms, 576 k-points, spin-polarised, 8 steps): 29 s on 4 vCPUs (AMD EPYC)"}, {"method": "PBEsol", "program": "VASP 6.6.1", "values": {"formation energy": 0.115}, "magnetic_order": "antiferromagnetic"}, {"method": "revPBE", "program": "our DFT code", "values": {"formation energy": -0.099}, "magnetic_order": "antiferromagnetic", "vCPU_hours": 5.1, "longest_run": "Our DFT code, revPBE relaxation (20 atoms, 120 k-points, spin-polarised, 8 steps): 2.4 min on 16 vCPUs (AMD EPYC)", "notes_on_the_results": {"notes": ["Its relaxed structure has space group R-3m."]}}, {"method": "RPBE", "program": "our DFT code", "values": {"formation energy": -0.029}, "magnetic_order": "antiferromagnetic", "vCPU_hours": 2.8, "longest_run": "Our DFT code, RPBE relaxation (20 atoms, 120 k-points, spin-polarised, 8 steps): 72 s on 16 vCPUs (AMD EPYC)"}], "GGAs with dispersion forces": [{"method": "BEEF-vdW", "program": "VASP 6.6.1", "values": {"formation energy": -0.044}, "magnetic_order": "antiferromagnetic"}, {"method": "optB86b-vdW", "program": "VASP 6.6.1", "values": {"formation energy": 0.039}, "magnetic_order": "antiferromagnetic"}, {"method": "optB88-vdW", "program": "VASP 6.6.1", "values": {"formation energy": 0.013}, "magnetic_order": "antiferromagnetic"}, {"method": "PBE+D3", "program": "our DFT code", "values": {"formation energy": -0.047}, "magnetic_order": "antiferromagnetic", "vCPU_hours": 1.7, "longest_run": "Our DFT code, PBE+D3 single point (20 atoms, 384 k-points, spin-polarised): 53 s on 16 vCPUs (Intel Xeon)"}, {"method": "rev-vdW-DF2", "program": "VASP 6.6.1", "values": {"formation energy": 0.042}, "magnetic_order": "antiferromagnetic"}, {"method": "revPBE+D3", "program": "our DFT code", "caution": "Some of these results are doubtful; see the notes after them.", "values": {"formation energy": -0.152}, "magnetic_order": "antiferromagnetic", "vCPU_hours": 2.3, "longest_run": "Our DFT code, revPBE+D3 relaxation (20 atoms, 120 k-points, spin-polarised, 9 steps): 39 s on 16 vCPUs (AMD EPYC)", "notes_on_the_results": {"notes": ["D3's coefficients change steeply with this crystal's size, which may have given it a false cell, energy, modulus or magnetic order."]}}, {"method": "rVV10", "program": "VASP 6.6.1", "values": {"formation energy": 0.085}, "magnetic_order": "antiferromagnetic"}, {"method": "vdW-DF-cx", "program": "VASP 6.6.1", "values": {"formation energy": 0.055}, "magnetic_order": "antiferromagnetic", "notes_on_the_results": {"notes": ["Its formation energy is from antiferromagnetic fcc Mn (space group Fm-3m, not its usual form), hcp Zn (space group P6_3/mmc) and grey As (space group R-3m)."]}}, {"method": "vdW-DF2", "program": "VASP 6.6.1", "caution": "Some of these results are doubtful; see the notes after them.", "values": {"formation energy": 0.049}, "magnetic_order": "antiferromagnetic, undecided", "notes_on_the_results": {"notes": ["Its relaxation moved far from the starting structure, so its bonding may differ from the real crystal's."]}}, {"method": "vdW-DF3-opt2", "program": "VASP 6.6.1", "values": {"formation energy": 0.051}, "magnetic_order": "antiferromagnetic", "notes_on_the_results": {"notes": ["Its formation energy is from antiferromagnetic fcc Mn (space group Fm-3m, not its usual form), hcp Zn (space group P6_3/mmc) and grey As (space group R-3m)."]}}], "meta-GGAs": [{"method": "LAK", "program": "VASP 6.6.1", "values": {"formation energy": -0.284}, "magnetic_order": "antiferromagnetic"}, {"method": "MS2", "program": "VASP 6.6.1", "values": {"formation energy": -0.129}, "magnetic_order": "antiferromagnetic", "notes_on_the_results": {"notes": ["Its formation energy is from antiferromagnetic distorted δ-Mn (space group I4/mmm, not its usual form), hcp Zn (space group P6_3/mmc) and grey As (space group R-3m)."]}}, {"method": "revTPSS", "program": "VASP 6.6.1", "notes": ["In our tests this functional took one or more elements, which it isn't run on, to energies that seem too low by over 0.1 eV per atom. A compound could do the same."], "values": {"formation energy": -0.114}, "magnetic_order": "antiferromagnetic, undecided", "notes_on_the_results": {"notes": ["Its relaxed structure has space group C2/m, to within 0.1 Å."]}}, {"method": "r²SCAN", "program": "our DFT code", "values": {"formation energy": -0.313, "cohesive energy": 3.05}, "magnetic_order": "antiferromagnetic", "vCPU_hours": 4.5, "longest_run": "Our DFT code, r²SCAN single point with band energies (10 atoms, 225 k-points, bands at 196 k-points, spin-polarised): 93 s on 16 vCPUs (Intel Xeon)", "notes_on_the_results": {"notes": ["Its formation energy is from antiferromagnetic δ-Mn (space group Im-3m, lower in r²SCAN than its usual form), hcp Zn (space group P6_3/mmc) and black As (space group Cmce, not its usual form)."]}}, {"method": "r²SCAN", "program": "VASP 6.6.1", "values": {"formation energy": -0.316, "cohesive energy": 3.04}, "magnetic_order": "antiferromagnetic", "notes_on_the_results": {"notes": ["Its formation energy is from antiferromagnetic δ-Mn (space group Im-3m, lower in r²SCAN than its usual form), hcp Zn (space group P6_3/mmc) and black As (space group Cmce, not its usual form)."]}}, {"method": "r²SCAN+D3", "program": "our DFT code", "caution": "Some of these results are doubtful; see the notes after them.", "values": {"formation energy": -0.333}, "magnetic_order": "antiferromagnetic", "vCPU_hours": 3.5, "longest_run": "Our DFT code, r²SCAN+D3 relaxation (20 atoms, 105 k-points, spin-polarised, 7 steps): 75 s on 16 vCPUs (AMD EPYC)", "notes_on_the_results": {"notes": ["D3's coefficients change steeply with this crystal's size, which may have given it a false cell, energy, modulus or magnetic order."]}}, {"method": "r²SCAN+D4", "program": "our DFT code", "values": {"formation energy": -0.316}, "magnetic_order": "antiferromagnetic", "vCPU_hours": 4.0, "longest_run": "Our DFT code, r²SCAN+D4 relaxation (20 atoms, 105 k-points, spin-polarised, 8 steps): 2.8 min on 16 vCPUs (Intel Xeon)"}, {"method": "r²SCAN+rVV10", "program": "our DFT code", "values": {"formation energy": -0.298, "cohesive energy": 3.24}, "magnetic_order": "antiferromagnetic", "vCPU_hours": 5.6, "longest_run": "Our DFT code, r²SCAN+rVV10 relaxation (20 atoms, 105 k-points, spin-polarised, 6 steps): 93 s on 16 vCPUs (AMD EPYC)", "notes_on_the_results": {"notes": ["Its formation energy is from antiferromagnetic δ-Mn (space group Im-3m, lower in r²SCAN+rVV10 than its usual form), hcp Zn (space group P6_3/mmc) and grey As (space group R-3m)."]}}, {"method": "SCAN", "program": "VASP 6.6.1", "values": {"formation energy": -0.221}, "magnetic_order": "antiferromagnetic", "notes_on_the_results": {"notes": ["Its relaxed structure has space group R-3m, to within 0.1 Å."]}}], "hybrid functionals": [{"method": "B3LYP", "program": "our DFT code", "values": {"formation energy": -0.379}, "magnetic_order": "antiferromagnetic", "vCPU_hours": 47, "longest_run": "Our DFT code, B3LYP relaxation (20 atoms, 16 k-points, spin-polarised, 22 steps): 1.8 h on 16 vCPUs (AMD EPYC)"}, {"method": "HSE06", "program": "our DFT code", "values": {"formation energy": -0.359}, "magnetic_order": "antiferromagnetic", "vCPU_hours": 16, "longest_run": "Our DFT code, HSE06 relaxation (20 atoms, 16 k-points, spin-polarised, 7 steps): 23 min on 16 vCPUs (AMD EPYC)"}, {"method": "HSEsol", "program": "our DFT code", "values": {"formation energy": -0.355}, "magnetic_order": "antiferromagnetic", "vCPU_hours": 23, "longest_run": "Our DFT code, HSEsol relaxation (20 atoms, 16 k-points, spin-polarised, 7 steps): 38 min on 16 vCPUs (Intel Xeon)", "notes_on_the_results": {"notes": ["Its formation energy is from antiferromagnetic δ-Mn (space group Im-3m, not its usual form), hcp Zn (space group P6_3/mmc) and black As (space group Cmce; HSEsol puts this form 19 meV per atom lower than grey As)."]}}, {"method": "PBE0", "program": "our DFT code", "values": {"formation energy": -0.37}, "magnetic_order": "antiferromagnetic", "vCPU_hours": 25, "longest_run": "Our DFT code, PBE0 relaxation (20 atoms, 16 k-points, spin-polarised, 7 steps): 38 min on 16 vCPUs (AMD EPYC)"}, {"method": "r²SCAN0", "program": "our DFT code", "values": {"formation energy": -0.445}, "magnetic_order": "antiferromagnetic", "vCPU_hours": 34, "longest_run": "Our DFT code, r²SCAN0 relaxation (20 atoms, 16 k-points, spin-polarised, 8 steps): 73 min on 16 vCPUs (Intel Xeon)"}, {"method": "r²SCANh", "program": "our DFT code", "values": {"formation energy": -0.375}, "magnetic_order": "antiferromagnetic", "vCPU_hours": 21, "longest_run": "Our DFT code, r²SCANh relaxation (20 atoms, 16 k-points, spin-polarised, 7 steps): 34 min on 16 vCPUs (AMD EPYC)"}]}, "without_a_value": [{"methods": ["PBE+U in our DFT code"], "why": "It ran, and gave no value of this that we count."}, {"methods": ["r²SCAN-L in VASP"], "why": "Our set-up doesn't run it."}, {"methods": ["OFR2 in VASP"], "why": "It gave no result. The electrons settled in another state when the bands were calculated."}], "notes_on_the_results": {"notes_on_several_methods": [{"methods": ["BLYP", "PBE+D3", "revPBE+D3", "LAK", "r²SCAN in ABINIT 10.8.3"], "note": "Its relaxed structure has space group C2/m."}, {"methods": ["BLYP", "PBE", "PBEsol", "revPBE", "RPBE", "BEEF-vdW"], "note": "Its formation energy is from α-Mn (space group I-43m, taken as ferrimagnetic, unlike the real metal), hcp Zn (space group P6_3/mmc) and grey As (space group R-3m)."}, {"methods": ["RPBE", "BEEF-vdW", "r²SCAN+D3", "r²SCAN+D4"], "note": "Its relaxed structure has space group P2/c."}, {"methods": ["optB86b-vdW", "optB88-vdW", "PBE+D3", "rev-vdW-DF2", "revPBE+D3", "rVV10", "vdW-DF2", "revTPSS"], "note": "Its formation energy is from antiferromagnetic γ-Mn (space group I4/mmm, not its usual form), hcp Zn (space group P6_3/mmc) and grey As (space group R-3m)."}, {"methods": ["LAK", "r²SCAN+D3", "r²SCAN+D4", "SCAN", "B3LYP", "HSE06", "PBE0", "r²SCAN0", "r²SCANh"], "note": "Its formation energy is from antiferromagnetic δ-Mn (space group Im-3m, not its usual form), hcp Zn (space group P6_3/mmc) and grey As (space group R-3m)."}, {"methods": ["MS2", "r²SCAN in our DFT code", "r²SCAN in VASP 6.6.1", "r²SCAN+rVV10", "B3LYP", "HSE06", "HSE06+D3", "HSEsol", "PBE0", "r²SCAN0", "r²SCANh"], "note": "Its relaxed structure has space group C2."}]}}